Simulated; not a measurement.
{"formula": "Ca5Ag2Ga", "space_group": "I4/mcm", "property": "surface energy and work function", "of": {"face": "(1 0 1)", "terminations": ["Ca, with Ca at 0.18 Å and Ag at 0.86 Å beneath it as cut", "Ca, with Ag at 0.68 Å beneath it as cut"]}, "method": {"name": "r²SCAN on a slab", "program": "dft", "known_error": "In our r²SCAN tests, work functions were 0.2 eV too low on average and up to 0.7 (37 faces of 16 crystals), and five elements' mean surface energies within 21% of measurement; compounds' are untested."}, "notes": ["The surface stress is rough: in our test on one face of a metal, it went from 0.8 to 1.9 N/m with the mesh and the thickness.", "The cut parts a slightly buckled plane of atoms, and a face that ends in the whole plane can have very different values.", "The cut breaks 18.0 Ca–Ca (3.52 to 4.11 Å), 9.0 Ca–Ag (3.15 to 3.22 Å), 7.5 Ca–Ga (3.32 to 3.70 Å) and 1.5 Ag–Ag (2.76 Å) bonds per nm², for the two new faces together.", "The slab's two sides differ, so its energy and stress are their means, and any pair of numbers is in the order of the terminations.", "The slab is bare and stoichiometric. A learned potential (PET-OMat) chose its cut and starting positions, from which r²SCAN relaxed it, with its middle held. A reconstruction may have been missed, and no other thickness was tried."], "values": {"mean_surface_energy_J_per_m2": 0.69, "work_function_eV": [2.62, 2.7], "mean_tensile_surface_stress_averaged_over_directions_N_per_m": 0.6, "outer_atoms_move_out_from_slab_middle_A": [{"Ca": -0.15}, {"Ca": -0.26}]}, "structure": {"cell": {"a": 7.949, "c": 14.802}, "sites": [["Ca", "4c", 0, 0, 0], ["Ca", "16l", 0.1723, 0.6723, 0.1466], ["Ag", "8h", 0.377, 0.877, 0], ["Ga", "4a", 0, 0, 0.25]], "relaxed_in": "r²SCAN", "starting_structure": "a calculated one from the Alexandria database", "slab": {"atoms": 32, "thickness_A": 14.0, "surface_cell": {"a": 7.95, "b": 9.29, "gamma": 115.3}}}, "ground_state": {"method": "r²SCAN", "program": "dft", "energy_above_hull_meV_per_atom": 0, "magnetic_order": "none"}, "notes_on_the_results": {"notes": ["Another cut of this face gives 0.69 J/m²."]}, "run_times": {"this_property": ["The learned potential PET-OMat, first guess at the structure, which DFT may not use (16 atoms): 11 s on 4 vCPUs (AMD EPYC).", "The learned potential PET-OMat, screening and relaxations of candidate slabs, 4 runs (at most 112 atoms): from 59 s (1 face) to 3.5 min (13 faces) on 16 vCPUs, summing to 7.6 min.", "r²SCAN relaxation in a fixed cell, 7 runs (cell with vacuum): from 38 s (32 atoms, 16 k-points, 4 steps) to 3.1 min (64 atoms, 12 k-points, 5 steps) on 16 vCPUs (Intel Xeon), summing to 11 min.", "r²SCAN single point, 11 runs: from 36 s (16 atoms, 432 k-points) to 3.0 min (64 atoms, 24 k-points, cell with vacuum) on 16 vCPUs (Intel Xeon), summing to 17 min.", "Together these used 9.3 vCPU-hours.", "These runs were for 7 cuts of its faces together."]}}